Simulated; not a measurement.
{"formula": "Sr2CrN3", "space_group": "Cmcm", "property": "Bader charges", "method": {"name": "r²SCAN, with Bader's analysis of the density", "program": "our DFT code", "known_error": "In our tests on over 100 crystals, our DFT code's and VASP's mean charges of an element differed by 0.01 e in the median, and by about 0.3 e at most, in perchlorates, where our DFT code's match a calculation with all the electrons."}, "notes": ["Sites are numbered by element in the order of the structure's list, and are given only where an element's atoms differ by 0.05 e or more.", "A Bader charge is not an oxidation state: in a salt it's usually smaller, and in an alloy it also counts how the atoms share the space.", "Our own script averages the atoms' charges, and gives any maximum of the density on a bond between two like atoms of a non-metal or metalloid to those atoms.", "Electrons between the atoms, as in an electride, count as an atom's unless the density has a maximum there."], "caution": "The crystal's structure or ground state is in some doubt; see the notes after the results.", "values": {"mean_charges_e": {"Sr": 1.48, "Cr": 1.67, "N": -1.54}, "charges_of_unlike_sites_e": {"N1": -1.49, "N2": -1.57}, "mean_basin_volumes_Å3": {"Sr": 18.2, "Cr": 8.3, "N": 17.6}}, "structure": {"cell": {"a": 11.424, "b": 6.155, "c": 5.549}, "sites": [["Sr", "8g", 0.1472, 0.2638, 0.25], ["Cr", "4c", 0, 0.8155, 0.25], ["N", "4a", 0, 0, 0], ["N", "8g", 0.1323, 0.6754, 0.25]], "relaxed_in": "r²SCAN", "starting_structure": "a guess, made by putting other elements into another crystal's structure, and relaxing or resizing it with learned potentials"}, "ground_state": {"method": "r²SCAN", "program": "our DFT code", "energy_above_hull_meV_per_atom": 104, "magnetic_order": "ferromagnetic", "kind_of_order_is_decided_in_this_method": false}, "notes_on_the_results": {"notes": ["The remaining notes are on the crystal's structure and ground state.", "The crystal lies 104 meV per atom above another structure of this formula, a measured one (COD 7012865) in space group P-1.", "The magnetic order is undecided, since the lowest states are too close to rank with confidence. DFT often gives a metal weak moments that the real one lacks, so this one's may not be real."]}, "run_times": {"this_property": ["Our DFT code, r²SCAN single point with Bader charges (12 atoms, 512 k-points, spin-polarised): 33 s on 16 vCPUs (AMD EPYC)."]}}